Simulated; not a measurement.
{"formula": "Sr2CrTaO6", "space_group": "Fm-3m", "property": "dielectric response", "method": {"name": "PBEsol+U (U = 2.8 eV on Cr) perturbation theory, at 0 K, in its magnetic order and averaged over that order's domains", "program": "dft", "known_error": "In our tests of PBEsol on magnetic insulators, nearly all with a U, the electronic permittivity was typically 17% above the measured one (17 crystals, whose mean errors ran from 5 to 40%), and the static one typically 15% off, mostly too high, and at worst by about 43% (19, many measured at room temperature)."}, "notes": ["The indices and the reflectance, at normal incidence, hold well below the gap and above the vibrations, and the polarisability is by Clausius and Mossotti's relation.", "Tensors have x along a and y in the plane of a and b, and a Born tensor is that of the atom at its site's listed position, with a row for each direction of the field.", "The listed frequencies are harmonic, at Γ and transverse, with each degenerate set given once, and a negative one is imaginary. Stability away from Γ wasn't calculated.", "The values leave out spin–orbit coupling.", "The remaining notes are on the crystal's structure and ground state.", "In our tests on oxides, the gap in r²SCAN with a U missed measured ones by 0.5 eV on average, and was about as often too wide as too narrow.", "r²SCAN+U can choose the wrong magnetic order, or give one to a crystal that really has none."], "values": {"static_permittivity": null, "electronic_permittivity": 5.33, "ionic_permittivity": null, "refractive_index": 2.31, "principal_refractive_indices": [2.308, 2.308, 2.308], "birefringence": 0.0, "reflectance_below_the_gap": 0.156, "electronic_polarisability_Å3_per_formula_unit": 17.1, "static_permittivity_tensor": null, "electronic_permittivity_tensor": [[5.33, 0, 0], [0, 5.33, 0], [0, 0, 5.33]], "born_charges_e": [{"site": "Sr", "mean": 2.61}, {"site": "Cr", "mean": 3.74}, {"site": "Ta", "mean": 7.18}, {"site": "O", "mean": -2.69, "tensor": [[-4.67, 0, 0], [0, -1.7, 0], [0, 0, -1.7]]}], "infrared_active_frequencies_cm-1": [115, 275, 373, 608], "permittivity_that_each_adds": null, "other_optical_frequencies_cm-1": [-105, 119, 257, 408, 668, 860], "highest_polar_longitudinal_frequency_cm-1": 775}, "structure": {"cell": {"a": 7.895}, "sites": [["Sr", "8c", 0.25, 0.25, 0.25], ["Cr", "4a", 0, 0, 0], ["Ta", "4b", 0.5, 0.5, 0.5], ["O", "24e", 0.25, 0, 0]], "relaxed_in": "r²SCAN+U (U = 1 eV on Cr)", "starting_structure": "a calculated one from the Materials Project"}, "ground_state": {"method": "r²SCAN+U", "program": "dft", "energy_above_hull_meV_per_atom": 0, "magnetic_order": "antiferromagnetic"}, "notes_on_the_results": {"notes": ["Perturbation theory here doesn't take r²SCAN+U with spin, so the crystal was relaxed again in PBEsol+U, with a U of 2.8 eV on Cr. These results are for that crystal, and the structure that is given is the one from which it began. The new cell is 1.3% smaller, and its gap on the k-mesh is 2.27 eV.", "The static permittivity is too unsure to count as a result. A vibration at Γ is imaginary, at 105i cm⁻¹, so in PBEsol+U the crystal would distort, unless zero-point motion or heat holds it. The ions' response holds only at a minimum. Moving the atoms along the vibration at 105i cm⁻¹ would lower the space group to I4/m, R-3 or C2/m, or further, depending on how its components are combined. As calculated, the static permittivity would be 26.8.", "The lowest optical vibration's kinetic energy is 100% O, and the highest one's 100% O.", "The structure's symmetry forbids piezoelectricity."]}, "run_times": {"this_property": ["PBEsol+U single point, 2 runs (20 atoms, spin-polarised): 9 s (36 k-points) and 19 s (150 k-points) on 4 vCPUs (AMD EPYC).", "PBEsol+U relaxation (20 atoms, 36 k-points, spin-polarised, 5 steps): 27 s on 4 vCPUs (AMD EPYC).", "PBEsol+U single point with band energies (20 atoms, 150 k-points, bands at 50 k-points, spin-polarised): 9 s on 16 vCPUs (AMD EPYC).", "PBEsol+U single point with band energies (20 atoms, 150 k-points, bands at 16 k-points, spin-polarised): 21 s on 4 vCPUs (AMD EPYC).", "PBEsol+U DFPT Γ-point phonons, permittivity and Born charges with their ground state (20 atoms, 64 k-points, 240-point k-mesh for the field's response in a reduced basis, spin-polarised): 5.8 min on 16 vCPUs (AMD EPYC).", "Together these used 1.7 vCPU-hours."]}}